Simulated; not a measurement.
{"formula": "Ni13Pt2", "space_group": "P-1", "property": "plasma frequency and Fermi velocity", "method": {"name": "r²SCAN", "program": "The DFT code and BoltzTraP2 26.3.1", "known_error": "In our tests on 28 metals, its plasma frequencies missed the measured ones by 13% in the median and were mostly too high, most of all in the magnets Fe and FeSn, at 1.7 and 2.6 times the measured."}, "notes": ["BoltzTraP2 interpolated the bands from 13295 irreducible k-points. The sums over the Fermi surface are at 300 K, without spin–orbit coupling. The plasma frequency is Drude's, unscreened. All electrons are taken to have one mean free path λ, which isn't calculated. Correlations that make electrons heavier are left out.", "These are the figures of the magnetic order that is given, and can change much with that order.", "The remaining notes are on the crystal's structure and ground state.", "r²SCAN can give a metal moments that are too large, or that the real one lacks, and can choose the wrong order."], "structure": {"cell": {"a": 4.33, "b": 6.571, "c": 6.627, "alpha": 73.52, "beta": 76.74, "gamma": 88.96}, "sites": [["Ni", "1a", 0, 0, 0], ["Ni", "2i", 0.0669, 0.1288, 0.305], ["Ni", "2i", 0.1881, 0.3753, 0.9415], ["Ni", "2i", 0.256, 0.5022, 0.2427], ["Ni", "2i", 0.3101, 0.6292, 0.5702], ["Ni", "2i", 0.3763, 0.7498, 0.8726], ["Ni", "2i", 0.4383, 0.8809, 0.1822], ["Pt", "2i", 0.1346, 0.2419, 0.6206]], "relaxed_in": "r²SCAN", "starting_structure": "a calculated one from the Alexandria database"}, "values": {"plasma_frequency_eV": 4.54, "rms_fermi_velocity_1e5_m_per_s": 3.15, "resistivity_times_mean_free_path_1e-16_ohm_m2": 10.6, "lowest_plasma_frequency_eV": 4.16, "highest_plasma_frequency_eV": 4.77, "resistivity_times_mean_free_path_along_best_axis_1e-16_ohm_m2": 8.98, "resistivity_times_mean_free_path_along_worst_axis_1e-16_ohm_m2": 12.8, "spin_polarisation_of_current_percent": 60}, "ground_state": {"method": "r²SCAN", "program": "dft", "energy_above_hull_meV_per_atom": 91, "magnetic_order": "ferromagnetic"}, "notes_on_the_results": {"notes": ["The plasma frequency is 4.77 eV at 6° from the normal to the ab plane, 4.66 at 26° from a and 4.16 at 8° from [1−10], with a root mean square of 4.54.", "The resistivity times λ is 8.98 × 10⁻¹⁶ Ω m² at 11° from the normal to the ab plane, 10.6 at 21° from a and 12.8 at 19° from b, with a harmonic mean of 10.6.", "The mean plasma frequency is 4.06 eV for the majority spin and 2.02 eV for the minority spin, which add in squares. In these sums the two spins have 0.15 and 0.79 states per eV and atom, with root-mean-square velocities of 7.11 and 1.53 × 10⁵ m/s. With one relaxation time, the current's spin polarisation is 60%, in favour of the majority spin."]}, "run_times": {"this_property": ["r²SCAN single point with band energies, 87 runs (15 atoms, 560 k-points, spin-polarised): from 62 s to 2.3 min (both of those: bands at 266 k-points) on 16 vCPUs (AMD EPYC), summing to 2.5 h.", "BoltzTraP2, band interpolation and Boltzmann transport, 3 runs (15 atoms, 26 bands): from 21 s (218 irreducible k-points) to 50 s (1,718 irreducible k-points) on 4 vCPUs (AMD EPYC), summing to 1.7 min.", "BoltzTraP2, band interpolation and Boltzmann transport, 2 runs (15 atoms): 71 s (26 bands, 4,846 irreducible k-points) and 11 min (27 bands, 13,295 irreducible k-points) on 32 vCPUs.", "Together these used 46 vCPU-hours."]}}